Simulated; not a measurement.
{"formula": "K3PtHS2O6Cl2", "space_group": "Cmc2_1", "property": "lattice thermal conductivity", "of": {"temperature_K": 300}, "method": {"name": "harmonic phonons by finite displacements in r²SCAN", "program": "Our DFT code for the forces and phonopy 4.13 for the interpolation, with our own scripts for the force constants and sums", "known_error": "In our tests of r²SCAN, 11 of 136 crystals with a measured structure had an imaginary mode, and in 7 crystals whose lowest mode was at 20i to 73i cm⁻¹, VASP's lay within 9 cm⁻¹ of it."}, "notes": ["Wavevectors q are in the reciprocal axes of the conventional cell.", "The values leave out spin–orbit coupling.", "The remaining notes are on the crystal's structure and ground state.", "In our tests on compounds of Rh, Ir, Pd, Pt or Au with oxygen or a halogen, the gap in r²SCAN was typically 30 to 50% narrower than HSE06's, which may itself be too wide.", "With spin–orbit coupling a gap in r²SCAN is usually too narrow, so it needn't be nearer the real one than the gap without."], "caution": "Some of these results are doubtful; see the notes after them.", "values": {"conductivity_W_per_m_K": null}, "structure": {"cell": {"a": 15.078, "b": 10.445, "c": 7.046}, "sites": [["K", "4a", 0, 0.1244, 0], ["K", "8b", 0.2211, 0.3582, 0.1835], ["Pt", "4a", 0, 0.2472, 0.5341], ["H", "4a", 0, 0.4883, 0.7551], ["S", "8b", 0.1093, 0.3505, 0.6858], ["Cl", "8b", 0.1107, 0.1188, 0.3779], ["O", "8b", 0.0789, 0.4836, 0.7488], ["O", "8b", 0.131, 0.2746, 0.8572], ["O", "8b", 0.189, 0.3703, 0.5697]], "relaxed_in": "r²SCAN", "starting_structure": "a measured one from the Crystallography Open Database"}, "ground_state": {"method": "r²SCAN", "program": "our DFT code", "energy_above_hull_meV_per_atom": 46, "magnetic_order": "none"}, "notes_on_the_results": {"notes": ["No conductivity was calculated, since the Boltzmann equation needs every phonon to be real.", "There are imaginary modes at 6 of the 6 wavevectors that were calculated. The lowest calculated mode is 492i cm⁻¹ at the zone-boundary point q = (1, 0, 0). It has 54% of its kinetic energy on H, 26% on S and 18% on O. H moves furthest. So the crystal would distort at 0 K, unless zero-point motion prevents it. Heat can make such a structure stable, which harmonic phonons can't show."]}, "run_times": {"this_property": ["Our DFT code, r²SCAN single point (30 atoms, 32 k-points): 68 s on 4 vCPUs (Intel Xeon).", "Our DFT code, r²SCAN single point, 210 runs: from 8 s (30 atoms, 32 k-points) to 82 s (60 atoms, 16 k-points) on 16 vCPUs, summing to 1.7 h.", "Our DFT code, r²SCAN DFPT permittivity and Born charges with their ground state (30 atoms, 24 k-points, further k-points of its own for the field's response): 25 s on 16 vCPUs (Intel Xeon).", "phonopy, phonon spectrum and thermal properties from given force constants (30 atoms): 16 s on 4 vCPUs (Intel Xeon).", "phonopy, phonon density of states from given force constants (30 atoms): 2 s on 4 vCPUs (Intel Xeon).", "Together these used 27 vCPU-hours."]}}